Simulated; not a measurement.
{"formula": "YTi2Ge2", "space_group": "I4/mmm", "property": "relaxed structure and formation energy", "method": {"name": "r²SCAN", "program": "dft", "known_error": "On alloys and other crystals with few anions or none in our tests, it missed measured formation enthalpies by 0.05 eV per atom and volumes by 1.5% on average. Its competing phases and elements may have used any of our builds. Put on one zero, their energies agreed within 0.13 meV per atom in nine of ten, but about one magnetic run in fifty ended in another state."}, "notes": ["A learned potential took the relaxation's first steps, and DFT finished it. No distortion of lower symmetry was looked for, except any that an order of spins or orbitals brings, so the crystal may be unstable against one.", "The hull is built from a list of measured and predicted phases of these elements, in the same method. Most of those were relaxed by a learned potential and then loosely by DFT, which in a few left the potential's cell as it was.", "In our tests the cohesive energies of 22 transition metals missed by 0.4 eV per atom on average, and a compound carries its elements' errors in proportion.", "The states at the Fermi level are averaged over about 0.1 eV.", "The formation energy is relative to hcp Y (ferromagnetic in r²SCAN, unlike the real metal; the moments lower that metal by about 40 meV per Y atom), ω-Ti (lower in r²SCAN than its usual form) and diamond Ge.", "Our list of phases has no other structure of this formula, so none was compared.", "r²SCAN can give a metal moments that are too large, or that the real one lacks, and can choose the wrong order."], "structure": {"cell": {"a": 4.058, "c": 11.721}, "sites": [["Y", "2a", 0, 0, 0], ["Ti", "4d", 0, 0.5, 0.25], ["Ge", "4e", 0, 0, 0.3932]], "relaxed_in": "r²SCAN", "before_relaxation": {"source": "a calculated one from the Open Quantum Materials Database", "space_group": "I4/mmm", "cell": {"a": 4.067, "c": 11.706}, "sites": [["Y", "2a", 0, 0, 0], ["Ti", "4d", 0, 0.5, 0.25], ["Ge", "4e", 0, 0, 0.3914]]}}, "values": {"formation_energy_eV_per_atom": -0.776, "energy_above_hull_meV_per_atom": 70, "cohesive_energy_eV_per_atom": 5.03, "band_gap_eV": 0.0, "states_at_fermi_level_per_eV_per_atom": 0.32, "unenhanced_sommerfeld_coefficient_mJ_per_K2_per_mol_of_atoms": 0.77, "density_g_per_cm3": 5.68, "volume_Å3_per_atom": 19.3, "magnetic_order": "antiferromagnetic", "kind_of_order_is_decided_in_this_method": true, "net_moment_μB_per_formula_unit": 0.0, "dimensions_of_bonding": 3, "is_polar": false, "nearest_neighbours_Å": {"Ge–Ge": 2.5, "Ti–Ge": 2.63, "Y–Ge": 3.13}, "neighbours": {"Y": "8 Ge at 3.13 Å and 8 Ti at 3.56 Å", "Ti": "4 Ge at 2.63 Å, 4 Ti at 2.87 Å and 4 Y at 3.56 Å", "Ge": "1 Ge at 2.50 Å, 4 Ti at 2.63 Å and 4 Y at 3.13 Å"}, "lowest_mixture_of_other_formulas": [{"formula": "Ti5Ge3", "space_group": "P6_3/mcm", "share_of_atoms": 0.571, "formation_energy_eV_per_atom": -0.75, "structure_is_from": "the Materials Project"}, {"formula": "Y4Ge3", "space_group": "I-43d", "share_of_atoms": 0.3, "formation_energy_eV_per_atom": -1.013, "structure_is_by_analogy": true}, {"formula": "Y2Ti3Ge4", "space_group": "Pnma", "share_of_atoms": 0.129, "formation_energy_eV_per_atom": -0.882, "structure_is_by_analogy": true}], "energy_above_that_mixture_meV_per_atom": 70}, "run_times": {"relaxation_and_ground_state": ["The learned potential PET-MAD, first guess at the structure, which DFT may not use (5 atoms): 10 s on 4 vCPUs (Intel Xeon).", "r²SCAN single point, 11 runs: from 7 s (5 atoms, 392 k-points, spin-polarised, light settings) to 35 s (5 atoms, 1,152 k-points, spin-polarised) on 4 vCPUs, summing to 3.0 min.", "r²SCAN single point, 6 runs (spin-polarised): from 10 s (20 atoms, 98 k-points, light settings) to 40 s (20 atoms, 288 k-points) on 16 vCPUs, summing to 2.0 min.", "r²SCAN relaxation (5 atoms, 400 k-points, spin-polarised, 5 steps): 23 s on 4 vCPUs (Intel Xeon).", "r²SCAN relaxation, 2 runs (spin-polarised, 5 steps): 9 s (10 atoms, 196 k-points) and 29 s (20 atoms, 120 k-points) on 16 vCPUs (AMD EPYC).", "r²SCAN single point, 2 runs (spin-polarised, light settings): 64 s (10 atoms, 196 k-points) and 77 s (5 atoms, 400 k-points) on 4 vCPUs (Intel Xeon).", "r²SCAN single point with band energies (10 atoms, 576 k-points, bands at 115 k-points, spin-polarised): 20 s on 16 vCPUs (AMD EPYC).", "Together these used 71 vCPU-minutes."]}}